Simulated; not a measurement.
{"formula": "Sc6NiRu", "space_group": "I4/mmm", "property": "electric field gradients and quadrupole couplings", "method": {"name": "r²SCAN", "program": "our DFT code", "known_error": "In our tests on 74 crystals, none a known magnet or with a U, 83 quadrupole couplings lay typically 10% from the measured ones, but small ones can be far off, and in four salts with nearly degenerate d orbitals Fe's Mössbauer splittings were mostly 1.6 to 3 times too large."}, "notes": ["The gradients are for atoms at rest. Vzz is the tensor's principal value of largest size. A coupling is the size of eQVzz/h, for the isotope's tabulated quadrupole moment Q (Stone, IAEA, INDC(NDS)-0833, 2021). A site's number counts its element's sites in the structure's order.", "The gradient at Ni is less sure than the known error says. In our repeats of gradients over 0.3 × 10²¹ V/m² that passed our other checks, our DFT code's and VASP's sizes differed by over a quarter at 17 of 48 sites of Ni and 12 of 44 of Ir, against 4% of all others.", "The gradients are those of the magnetic state, whose order, uneven filling of the orbitals or slight distortion can give a site a gradient or an asymmetry that the structure's symmetry forbids. Where it makes a site's atoms differ, the largest is given. An NQR line leaves out the hyperfine field of that order, which would split it.", "The remaining notes are on the crystal's structure and ground state.", "r²SCAN can give a metal moments that are too large, or that the real one lacks, and can choose the wrong order."], "caution": "Some of these results are doubtful; see the notes after them.", "structure": {"cell": {"a": 4.579, "c": 15.759}, "sites": [["Sc", "4e", 0, 0, 0.2515], ["Sc", "8g", 0, 0.5, 0.0975], ["Ni", "2a", 0, 0, 0], ["Ru", "2b", 0, 0, 0.5]], "relaxed_in": "r²SCAN", "starting_structure": "a calculated one from the Alexandria database"}, "values": {"sites": {"Sc1": {"Vzz_1e21_V_per_m2": 0.85, "asymmetry": 0.0, "Vzz_axis": "along c", "isotope": "45Sc", "quadrupole_coupling_size_MHz": 4.54, "highest_NQR_line_MHz": 0.974}, "Sc2": {"Vzz_1e21_V_per_m2": -1.01, "asymmetry": 0.1, "Vzz_axis": "at right angles to c", "isotope": "45Sc", "quadrupole_coupling_size_MHz": 5.38, "highest_NQR_line_MHz": 1.15}, "Ni": {"Vzz_1e21_V_per_m2": -0.39, "asymmetry": 0.0, "isotope": "61Ni", "quadrupole_coupling_size_MHz": 1.54, "highest_NQR_line_MHz": 0.768}, "Ru": {"Vzz_1e21_V_per_m2": -2.2, "asymmetry": 0.0, "isotope": "101Ru", "quadrupole_coupling_size_MHz": 24.4, "highest_NQR_line_MHz": 7.33}}}, "ground_state": {"method": "r²SCAN", "program": "our DFT code", "energy_above_hull_meV_per_atom": 63, "magnetic_order": "ferromagnetic"}, "notes_on_the_results": {"notes": ["At Ni and Ru, a coarser mesh of k-points may change the gradient by up to a quarter, or by 0.04 × 10²¹ V/m² where it is small."]}, "run_times": {"this_property": ["Our DFT code, r²SCAN single point with electric field gradients, 2 runs (8 atoms, spin-polarised): 31 s (1,125 k-points) and 55 s (2,700 k-points) on 16 vCPUs (AMD EPYC)."]}}